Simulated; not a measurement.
{"formula": "LaPtP", "space_group": "P6_3/mmc", "property": "optical response and colour of a metal", "method": {"name": "r²SCAN", "program": "dft", "known_error": "In our tests on 21 metals, its reflectance near 633 nm missed the measured one by 4 percentage points in the median, but by 19 to 28 in copper, TiN and AuAl₂, and in an earlier test by 38 in VN."}, "notes": ["The spectrum is that of independent particles, without local fields or spin–orbit coupling. The free electrons' damping isn't calculated, but taken as 0.1 eV. The transitions between bands are smeared by 0.1 eV, and their lifetimes, which would smooth peaks and dips, are left out.", "A reflectance is a flat surface's at normal incidence, and the colour is that of its mirror reflection in daylight. They and ε are means over polarisations. The film is free-standing and has that mean ε, and the sunlight is AM1.5G. The sphere is far smaller than the wavelength, and a value for a range is a mean over photon energy. The dip is the lowest clear local minimum from 390 to 750 nm, and its place is only rough.", "r²SCAN misplaces the f levels of La, so the transitions from or to them are unreliable.", "The lowest plasmon is taken as the first energy at which ε₁ rises through zero with an ε₂ under 2, or under 5 if that zero is sharp. The strongest peak of energy loss can lie far higher. Over 8 eV ε₁ often grazes zero, so the plasmon can be many eV wide, and another zero could have counted. Its energy hasn't been tested against measurement."], "values": {"unscreened_plasma_energy_of_free_electrons_eV": 2.12, "least_unscreened_plasma_energy_over_polarisations_eV": 1.45, "polarisation_of_plasmon_and_onset": "across c", "lowest_plasmon_eV": 14.32, "interband_onset_eV": null, "reflectance_percent": {"450 nm": 39, "550 nm": 37, "633 nm": 41, "650 nm": 42}, "permittivity_at_633_nm": {"ε1": 6.0, "ε2": 13}, "dip_in_reflectance": {"wavelength_nm": 510, "reflectance_percent": 34}, "interband_ε2": {"0.5 eV": 26, "0.75 eV": 15, "1 eV": 9.6, "1.25 eV": 18, "1.5 eV": 21, "2 eV": 13, "3 eV": 12, "5 eV": 8.5}, "colour_CIELAB": {"L*": 68, "a*": 6, "b*": -1, "C*": 6}, "sunlight_absorbed_by_an_opaque_piece_percent": 56, "daylight_through_a_10_nm_film_percent": 37, "width_of_hyperbolic_range_eV": 0.0, "absorption_of_a_small_sphere_in_water_um2_per_um3": {"400 to 700 nm": 12, "700 to 1350 nm": 4.5}, "mean_interband_ε2_from_800_to_2500_nm": 16}, "structure": {"cell": {"a": 4.236, "c": 16.38}, "sites": [["La", "2a", 0, 0, 0], ["La", "2b", 0, 0, 0.25], ["Pt", "4f", "1/3", "2/3", 0.1264], ["P", "4f", "1/3", "2/3", 0.6235]], "relaxed_in": "r²SCAN", "starting_structure": "a guess, made by putting other elements into another crystal's structure, and relaxing or resizing it with learned potentials"}, "ground_state": {"method": "r²SCAN", "program": "dft", "energy_above_hull_meV_per_atom": 0, "magnetic_order": "none"}, "notes_on_the_results": {"notes": ["The free electrons' plasma energy is 2.12 eV (2.4 across c and 1.5 along c). The plasmon is given for light polarised across c, where the crystal conducts best. That polarisation's ε₁ first rises through zero at 0.33 eV, but with an ε₂ of 37 that is too damped to count as a plasmon. The lowest zero that is sharp, or has little loss, is the plasmon at 14.32 eV.", "Up to 8 eV, the mean ε₂ of the transitions between bands has local peaks of 27 at 0.5 eV, 21 at 1.5 eV and 14 at 3.8 eV. For light polarised across c, the ε₂ of the transitions between bands is already over 1 at 0.3 eV, the lowest energy that is looked at, so no onset is given. A clear window, in which it stays under 1 just above the plasmon, is looked for only where the plasmon lies under 5 eV.", "At 633 nm, depending on the polarisation, it reflects 44% across c and 36% along c, a contrast of 8 points.", "Between 0.5 and 5 eV, a small sphere of it in water absorbs with its most prominent peak at 2.24 eV, where its cross-section for each volume is 13 μm² per μm³ and ε is 5.0 + 7.9i for the polarisation that absorbs most. By 5 eV that cross-section has risen further, to 47. The sphere's plasmon needs ε₁ near −3.5 and a small ε₂.", "From 6.54 eV to 8 eV, the highest that is looked at, ε₁ is negative for one polarisation and positive for another, and that is the widest of several such stretches. But to count as hyperbolic it has to be larger in size than ε₂ in both, and no such range is 0.05 eV wide. Within that stretch it comes nearest at 7.80 eV, where ε is −1.3 + 6.7i across c and 1.3 + 6.3i along c."]}, "run_times": {"this_property": ["r²SCAN single point with independent-particle optics (12 atoms, 300 k-points, 210 bands, k·p interpolation between the k-points): 3.3 min on 4 vCPUs (Intel Xeon)."]}}